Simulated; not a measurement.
{"formula": "Pb2Te3", "space_group": "C2/c", "property": "Bader charges", "method": {"name": "r²SCAN+rVV10, with Bader's analysis of the density", "program": "our DFT code", "known_error": "In our tests on over 100 crystals, our DFT code's and VASP's mean charges of an element differed by 0.01 e in the median, and by about 0.3 e at most, in perchlorates, where our DFT code's match a calculation with all the electrons."}, "notes": ["Sites are numbered by element in the order of the structure's list, and are given only where an element's atoms differ by 0.05 e or more.", "A Bader charge is not an oxidation state: in a salt it's usually smaller, and in an alloy it also counts how the atoms share the space.", "Our own script averages the atoms' charges, and gives any maximum of the density on a bond between two like atoms of a non-metal or metalloid to those atoms.", "The values leave out spin–orbit coupling.", "The remaining notes are on the crystal's structure and ground state.", "The ground state's two gaps alone don't show whether spin–orbit coupling has inverted the bands.", "Without spin–orbit coupling, the gap in r²SCAN+rVV10 of a compound of Pb, Bi or Po can be far wider than the real one, as it is in PbTe and Bi₂Te₃.", "With spin–orbit coupling a gap in r²SCAN+rVV10 is usually too narrow, unless the bands are inverted, so it needn't be nearer the real one than the gap without."], "values": {"mean_charges_e": {"Pb": 0.75, "Te": -0.5}, "charges_of_unlike_sites_e": {"Te1": -0.71, "Te2": -0.39}, "mean_basin_volumes_Å3": {"Pb": 27.8, "Te": 38.2}}, "structure": {"cell": {"a": 10.851, "b": 6.929, "c": 9.531, "beta": 108.24}, "sites": [["Pb", "8f", 0.1175, 0.1962, 0.1204], ["Te", "4e", 0, 0.8515, 0.25], ["Te", "8f", 0.166, 0.4003, 0.4332]], "relaxed_in": "r²SCAN+rVV10", "starting_structure": "a calculated one from the Alexandria database"}, "ground_state": {"method": "r²SCAN+rVV10", "program": "our DFT code", "energy_above_hull_meV_per_atom": 78, "magnetic_order": "none"}, "run_times": {"this_property": ["Our DFT code, r²SCAN+rVV10 single point with Bader charges (10 atoms, 120 k-points): 13 s on 16 vCPUs (AMD EPYC)."]}}